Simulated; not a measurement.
{"formula": "LaYPt", "space_group": "P4/nmm", "property": "Bader charges", "method": {"name": "r²SCAN, with Bader's analysis of the density", "program": "our DFT code", "known_error": "In our tests on over 100 crystals, our DFT code's and VASP's mean charges of an element differed by 0.01 e in the median, and by about 0.3 e at most, in perchlorates, where our DFT code's match a calculation with all the electrons."}, "notes": ["A Bader charge is not an oxidation state: in a salt it's usually smaller, and in an alloy it also counts how the atoms share the space.", "Our own script averages the atoms' charges, and gives any maximum of the density on a bond between two like atoms of a non-metal or metalloid to those atoms.", "Electrons between the atoms, as in an electride, count as an atom's unless the density has a maximum there.", "The values leave out spin–orbit coupling."], "values": {"mean_charges_e": {"La": 1.1, "Y": 1.51, "Pt": -2.61}, "mean_basin_volumes_Å3": {"La": 28.3, "Y": 16.7, "Pt": 38.9}}, "structure": {"origin_choice": 2, "cell": {"a": 4.886, "c": 7.028}, "sites": [["La", "2c", 0.25, 0.25, 0.3872], ["Y", "2a", 0.75, 0.25, 0], ["Pt", "2c", 0.25, 0.25, 0.7829]], "relaxed_in": "r²SCAN", "starting_structure": "a calculated one from the Alexandria database"}, "ground_state": {"method": "r²SCAN", "program": "our DFT code", "energy_above_hull_meV_per_atom": 39, "magnetic_order": "none"}, "notes_on_the_results": {"notes": ["The remaining notes are on the crystal's structure and ground state.", "The crystal's relaxation began in space group C2/m with 6 atoms in the primitive cell, and ended within 0.03 Å of the higher symmetry of space group P4/nmm."]}, "run_times": {"this_property": ["Our DFT code, r²SCAN single point with Bader charges (6 atoms, 500 k-points): 65 s on 4 vCPUs (Intel Xeon)."]}}